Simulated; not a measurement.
{"formula": "AgPd(IO3)3", "space_group": "P-1", "property": "the gap and the moments in a hybrid functional", "method": {"name": "a hybrid functional, starting from the crystal as relaxed in r²SCAN", "program": "dft", "settings": {"hybrid": "r2SCANh"}, "run_in": "r²SCANh", "as_run": ["The DFT code calculated the crystal as relaxed in r²SCAN, with no atom moved, in r²SCANh, which has 10% exact exchange at every range, with the rest of exchange and correlation from r²SCAN."], "in_general": "Bands and any moments are made self-consistent in the hybrid from the ground state's magnetic order, with atoms held and without spin–orbit coupling. The less a crystal screens, the more exact exchange it needs. In our tests against 125 nonmagnetic solids' measured gaps, HSE06 was mostly nearer where PBE0 gave under 5 eV, which averaged 0.5 too wide. PBE0 was nearer above. Beyond 6.5 eV both fell short. The DFT code gives the levels and the moments, and our own scripts find the band edges among them."}, "notes": ["The DFT code calculated the crystal as relaxed in r²SCAN, with no atom moved, in r²SCANh, which has 10% exact exchange at every range, with the rest of exchange and correlation from r²SCAN."], "values": {"band_gap_by_r²SCANh_in_eV": 2.83}, "structure": {"cell": {"a": 7.385, "b": 8.078, "c": 8.519, "alpha": 63.18, "beta": 76.7, "gamma": 82.74}, "sites": [["Ag", "2i", 0.3085, 0.164, 0.1635], ["Pd", "1a", 0, 0, 0], ["Pd", "1b", 0, 0, 0.5], ["I", "2i", 0.2588, 0.6448, 0.7632], ["I", "2i", 0.2815, 0.2054, 0.5992], ["I", "2i", 0.3045, 0.7114, 0.2145], ["O", "2i", 0.0817, 0.2222, 0.7703], ["O", "2i", 0.107, 0.861, 0.7236], ["O", "2i", 0.137, 0.2272, 0.438], ["O", "2i", 0.2198, 0.56, 0.0018], ["O", "2i", 0.2724, 0.9329, 0.014], ["O", "2i", 0.3253, 0.4466, 0.5065], ["O", "2i", 0.3319, 0.828, 0.3469], ["O", "2i", 0.4512, 0.3282, 0.8649], ["O", "2i", 0.4781, 0.764, 0.6874]], "relaxed_in": "r²SCAN", "starting_structure": "a measured one from the Crystallography Open Database"}, "notes_on_the_results": {"notes": ["Band gap (r²SCANh): 2.83 eV, indirect, from the zone-boundary point k = (0, 0.5, 0) to the zone-boundary point k = (0.5, 0, 0.5). The least direct gap is 2.89 eV, at the zone-boundary point k = (0.5, 0, 0). r²SCAN's own gap is 1.87 eV, and its least direct gap is 1.93 eV. Here k is in the reciprocal axes of the conventional cell."]}, "run_times": {"this_calculation": ["r²SCANh single point with band energies (28 atoms, 3×3×3 k-mesh, bands at 8 k-points): 41 s on 32 vCPUs (AMD EPYC)."]}}